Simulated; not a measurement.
{"formula": "La6O8Se", "space_group": "R-3", "property": "Bader charges", "method": {"name": "r²SCAN, with Bader's analysis of the density", "program": "our DFT code", "known_error": "In our tests on over 100 crystals, our DFT code's and VASP's mean charges of an element differed by 0.01 e in the median, and by about 0.3 e at most, in perchlorates, where our DFT code's match a calculation with all the electrons."}, "notes": ["Sites are numbered by element in the order of the structure's list, and are given only where an element's atoms differ by 0.05 e or more.", "A Bader charge is not an oxidation state: in a salt it's usually smaller, and in an alloy it also counts how the atoms share the space.", "Our own script averages the atoms' charges, and gives any maximum of the density on a bond between two like atoms of a non-metal or metalloid to those atoms.", "The remaining notes are on the crystal's structure and ground state.", "The gap in r²SCAN is typically 20 to 30% too narrow, by our tests."], "structure": {"cell": {"a": 6.942, "c": 19.71}, "sites": [["La", "18f", 0.0095, 0.3195, 0.2445], ["O", "6c", 0, 0, 0.3167], ["O", "18f", 0.0057, 0.3471, 0.7885], ["Se", "3a", 0, 0, 0]], "relaxed_in": "r²SCAN", "starting_structure": "a calculated one from the Alexandria database"}, "values": {"mean_charges_e": {"La": 2.06, "O": -1.39, "Se": -1.28}, "charges_of_unlike_sites_e": {"O1": -1.44, "O2": -1.37}, "mean_basin_volumes_Å3": {"La": 19.7, "O": 15.9, "Se": 29.0}}, "ground_state": {"method": "r²SCAN", "program": "our DFT code", "energy_above_hull_meV_per_atom": 78, "magnetic_order": "none"}, "run_times": {"this_property": ["Our DFT code, r²SCAN single point with Bader charges (15 atoms, 162 k-points): 25 s on 4 vCPUs (AMD EPYC)."]}}